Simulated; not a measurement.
{"formula": "RbSbS6", "space_group": "P2_1/c", "property": "electric field gradients and quadrupole couplings", "method": {"name": "r²SCAN+rVV10", "program": "dft", "known_error": "In our tests on 74 crystals, 83 quadrupole couplings of various elements lay typically 10% from the measured ones, and within 25% four times in five, though small ones can be far off."}, "notes": ["The gradients are for atoms at rest. Vzz is the tensor's principal value of largest size. A coupling is the size of eQVzz/h, for the isotope's tabulated quadrupole moment Q (Stone, IAEA, INDC(NDS)-0833, 2021). A site's number counts its element's sites in the structure's order.", "Spin–orbit coupling is left out, which can move the gradients at and beside Sb. In our tests it moved some heavy elements' by next to nothing, and Bi's in Bi₂Se₃ by over half.", "The remaining notes are on the crystal's structure and ground state.", "The gap in r²SCAN+rVV10 is typically 20 to 30% too narrow, by our tests."], "caution": "Some of these results are doubtful; see the notes after them.", "structure": {"cell": {"a": 5.798, "b": 14.263, "c": 11.19, "beta": 108.43}, "sites": [["Rb", "4e", 0.2111, 0.083, 0.3085], ["Sb", "4e", 0.4214, 0.0962, 0.8815], ["S", "4e", 0.0989, 0.1885, 0.5623], ["S", "4e", 0.1446, 0.6127, 0.6222], ["S", "4e", 0.2123, 0.7261, 0.7429], ["S", "4e", 0.2473, 0.68, 0.9233], ["S", "4e", 0.2579, 0.0619, 0.6278], ["S", "4e", 0.3916, 0.5719, 0.3725]], "relaxed_in": "r²SCAN+rVV10", "starting_structure": "a guess, made by putting other elements into another crystal's structure, and relaxing or resizing it with learned potentials"}, "values": {"sites": {"Rb": {"Vzz_1e21_V_per_m2": -1.91, "asymmetry": 0.49, "isotope": "87Rb", "quadrupole_coupling_size_MHz": 6.18, "highest_NQR_line_MHz": 3.21}, "Sb": {"Vzz_1e21_V_per_m2": -26.9, "asymmetry": 0.15, "Vzz_axis": "at 26° to its shortest bond (to S)", "isotope": "121Sb", "quadrupole_coupling_size_MHz": 353, "highest_NQR_line_MHz": 105}, "S1": {"Vzz_1e21_V_per_m2": -26.6, "asymmetry": 0.54, "isotope": "33S", "quadrupole_coupling_size_MHz": 44.6, "highest_NQR_line_MHz": 23.4}, "S2": {"Vzz_1e21_V_per_m2": 20.3, "asymmetry": 0.98, "isotope": "33S", "quadrupole_coupling_size_MHz": 34.1, "highest_NQR_line_MHz": 19.6}, "S3": {"Vzz_1e21_V_per_m2": -28.0, "asymmetry": 0.52, "isotope": "33S", "quadrupole_coupling_size_MHz": 47.0, "highest_NQR_line_MHz": 24.5}, "S4": {"Vzz_1e21_V_per_m2": -26.2, "asymmetry": 0.52, "isotope": "33S", "quadrupole_coupling_size_MHz": 44.0, "highest_NQR_line_MHz": 23.0}, "S5": {"Vzz_1e21_V_per_m2": 24.1, "asymmetry": 0.33, "isotope": "33S", "quadrupole_coupling_size_MHz": 40.4, "highest_NQR_line_MHz": 20.5}, "S6": {"Vzz_1e21_V_per_m2": 11.8, "asymmetry": 0.89, "isotope": "33S", "quadrupole_coupling_size_MHz": 19.7, "highest_NQR_line_MHz": 11.1}}}, "ground_state": {"method": "r²SCAN+rVV10", "program": "dft", "energy_above_hull_meV_per_atom": 5, "magnetic_order": "none"}, "notes_on_the_results": {"notes": ["Among the atoms of Sb, Vzz lies along 2 different directions.", "By Löwdin's projections, Sb's p orbital along the axis of Vzz holds 0.98 electrons, and the two across it 0.74 each on average. These counts move charge from anions to cations, so they compare only between sites with like neighbours, and to about 0.03 electron. In our tests such counts followed large changes of a gradient, but not always those of about 10%.", "Where the asymmetry is near 1, Vzz's sign and axis say little."]}, "run_times": {"this_property": ["r²SCAN+rVV10 single point with electric field gradients (32 atoms, 48 k-points): 19 s on 16 vCPUs (Intel Xeon).", "r²SCAN+rVV10 single point (32 atoms, 48 k-points): 25 s on 16 vCPUs (AMD EPYC).", "Together these used 12 vCPU-minutes."]}}